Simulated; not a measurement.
{"formula": "CaCo2GeN", "space_group": "Cmcm", "property": "Bader charges", "method": {"name": "r²SCAN, with Bader's analysis of the density", "program": "our DFT code", "known_error": "In our tests on over 100 crystals, our DFT code's and VASP's mean charges of an element differed by 0.01 e in the median, and by about 0.3 e at most, in perchlorates, where our DFT code's match a calculation with all the electrons."}, "notes": ["A Bader charge is not an oxidation state: in a salt it's usually smaller, and in an alloy it also counts how the atoms share the space.", "Our own script averages the atoms' charges, and gives any maximum of the density on a bond between two like atoms of a non-metal or metalloid to those atoms.", "Electrons between the atoms, as in an electride, count as an atom's unless the density has a maximum there.", "The remaining notes are on the crystal's structure and ground state.", "r²SCAN can give a metal moments that are too large, or that the real one lacks, and can choose the wrong order."], "structure": {"cell": {"a": 3.701, "b": 10.757, "c": 6.786}, "sites": [["Ca", "4c", 0, 0.4541, 0.25], ["Co", "8f", 0, 0.1582, 0.0548], ["Ge", "4c", 0, 0.7304, 0.25], ["N", "4a", 0, 0, 0]], "relaxed_in": "r²SCAN", "starting_structure": "a calculated one from the Alexandria database"}, "values": {"mean_charges_e": {"Ca": 1.43, "Co": 0.15, "Ge": -0.37, "N": -1.36}, "mean_basin_volumes_Å3": {"Ca": 11.8, "Co": 12.7, "Ge": 17.3, "N": 13.0}}, "ground_state": {"method": "r²SCAN", "program": "our DFT code", "energy_above_hull_meV_per_atom": 0, "magnetic_order": "antiferromagnetic"}, "run_times": {"this_property": ["Our DFT code, r²SCAN single point with Bader charges (20 atoms, 400 k-points, spin-polarised): 80 s on 16 vCPUs (AMD EPYC)."]}}